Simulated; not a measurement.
{"material": "amorphous Al₁O₀.₆N₀.₆ on monolayer WSe₂", "family": "amorphous insulators on monolayer channels", "design": {"channel": "WSe2", "host": "Al", "guest": null, "share": 0.3, "nitrogen": 0.5}, "what": "one periodic stack of amorphous Al₁O₀.₆N₀.₆ and monolayer WSe₂, with two interfaces", "formula": "Al74W12H8N46O46Se24", "method": "A stack is periodic, with one perfect trigonal prismatic sheet of 12 formula units between the two faces of a film of the insulator. The film was melted and quenched alone by the learned potential PET-MAD, with every mass set to 25 u, and four hydrogens on each face, which extra anions balance (two H₂O in an oxide). Restraints kept it within 21 Å, the anions apart, and each hydrogen on an anion near its face. That potential, with D3's dispersion, laid the sheet on the film and set the stack's height. Then r²SCAN+rVV10 relaxed its atoms for up to about eight steps at Γ, and r²SCAN at one other k-point lined up the sheet and the film's middle by the potentials at their atoms. The insulator's edges are medians over 6 cells of the glass alone, which PET-MAD quenched and r²SCAN relaxed. They are from PBE0 with 1/ε∞ of exact exchange, in one snapshot of PET-MAD's zero-point and 300 K vibrations. The sheet is cut from the 2H crystal, as r²SCAN+rVV10 relaxes that. Its edges are the free sheet's in HSE06, each moved as spin–orbit coupling moves r²SCAN's. The code is our DFT code, but for the crystal, the spin–orbit shifts and the glass's ε∞, which are VASP's.", "check_against_measurements": {"summary": "This method failed its check, against 20 barriers for holes by photoemission on MoS₂ and WS₂ of one or more layers. A change of insulator was 1.31 eV off (root mean square), where 0.5 was allowed and predicting no change gives 1.28. The values were 1.0 eV off, and the worst, one each of TiO₂ and ZnO, 2.5 eV. Three changes of channel on silica were 0.95 eV off, against 0.57. Six conduction edges by internal photoemission were from 0.4 eV too low to 1.4 eV too high. These figures are from before hydrogen was tethered to the anions in the melt. The channel's gap, which the barrier for electrons subtracts, is unchecked, as are the density, the permittivity and the bonds.", "properties": {}}, "caveats": ["The barriers rest on the dipoles of the film's faces, which the potential and the assumed amount of hydrogen set, and the standard errors leave that out. The potential feels no long-range field, and nothing keeps a film unpolarised. So a stack's barriers are for the film's middle, between faces whose own can differ by 2 eV. An insulator that is grown on a sheet may meet it quite differently, and its screening of the sheet's gap isn't included.", "A stack has a gap if r²SCAN gives it over 0.3 eV at its one k-point. The others are averaged in, and the mean is unsound if they are the majority.", "By our own rule, a cell is partly crystallised if its cations' strongest Bragg peak is over half a perfect crystal's. Glassy ones have 0.15 to 0.4 of it, and some lie between.", "The hybrid's gaps of these glasses can miss those of real films by about 2 eV either way. Silica's is 9.9 eV against a measured 8.9 (Afanas'ev and Stesmans, 2000).", "The quick quench leaves defects in some films, such as molecules of water, or silicon with under four anions."], "this_stack": {"electron_barrier_ev": 1.587, "hole_barrier_ev": 1.345, "r2scan_gap_at_one_k_point_ev": 1.428}, "mean_of_all_stacks": {"electron_barrier_ev": 1.141, "hole_barrier_ev": 1.794, "percent_with_a_gap": 100.0}, "partly_crystallised": false, "strongest_bragg_peak_of_the_cations": 0.267, "closest_pair_across_without_hydrogen": {"atoms": "Se–N", "angstrom": 3.06}, "hydrogens_on_no_anion": 0, "oxygens_with_two_or_more_hydrogens": 0, "quench_ps": 13.8, "structure_from_learned_potential": {"lattice_angstrom": [[11.424, 0.0, 0.0], [-5.712, 9.894, 0.0], [0.0, 0.0, 26.774]], "sites_fractional": [["W", 0.1519, 0.6514, 0.0647], ["Se", 0.8207, 0.319, 0.0019], ["Se", 0.8216, 0.3206, 0.125], ["W", 0.3183, 0.9843, 0.0645], ["Se", 0.987, 0.6531, 0.0022], ["Se", 0.986, 0.6514, 0.1271], ["W", 0.1527, 0.1514, 0.0651], ["Se", 0.82, 0.8184, 0.0029], ["Se", 0.8198, 0.8182, 0.1279], ["W", 0.3203, 0.4854, 0.0653], ["Se", 0.9861, 0.1502, 0.003], ["Se", 0.9866, 0.1527, 0.1273], ["W", 0.4858, 0.817, 0.0645], ["Se", 0.154, 0.486, 0.003], ["Se", 0.1525, 0.4846, 0.1269], ["W", 0.4869, 0.3198, 0.0647], ["Se", 0.1523, 0.9851, 0.0027], ["Se", 0.1534, 0.9855, 0.1273], ["W", 0.6534, 0.6521, 0.0652], ["Se", 0.3201, 0.3181, 0.0034], ["Se", 0.3198, 0.3186, 0.1271], ["W", 0.8204, 0.9846, 0.0652], ["Se", 0.4867, 0.651, 0.0027], ["Se", 0.4863, 0.6515, 0.1273], ["W", 0.6536, 0.152, 0.0637], ["Se", 0.3192, 0.8178, 0.0025], ["Se", 0.3184, 0.817, 0.1262], ["W", 0.8201, 0.4869, 0.0642], ["Se", 0.4859, 0.1517, 0.0023], ["Se", 0.4866, 0.1518, 0.1253], ["W", 0.9864, 0.8185, 0.0652], ["Se", 0.653, 0.4861, 0.0025], ["Se", 0.6532, 0.4851, 0.127], ["W", 0.9874, 0.3182, 0.0643], ["Se", 0.6537, 0.9843, 0.0025], ["Se", 0.6522, 0.9842, 0.1258], ["O", 0.1373, 0.7519, 0.8364], ["O", 0.9683, 0.3143, 0.2666], ["Al", 0.383, 0.5336, 0.4694], ["O", 0.5293, 0.3923, 0.5482], ["Al", 0.3967, 0.2344, 0.2865], ["N", 0.5578, 0.6868, 0.4801], ["N", 0.5168, 0.9223, 0.6165], ["Al", 0.1346, 0.0658, 0.3309], ["Al", 0.0836, 0.4689, 0.4958], ["O", 0.8194, 0.678, 0.6596], ["O", 0.3225, 0.6219, 0.4266], ["O", 0.4198, 0.1476, 0.4775], ["Al", 0.2825, 0.9819, 0.4863], ["N", 0.6649, 0.3099, 0.6807], ["N", 0.0571, 0.2292, 0.7968], ["Al", 0.6605, 0.3445, 0.5436], ["Al", 0.7779, 0.5174, 0.4311], ["N", 0.8141, 0.4456, 0.7942], ["Al", 0.0379, 0.8076, 0.8077], ["Al", 0.9852, 0.7526, 0.6875], ["Al", 0.8273, 0.0296, 0.4766], ["O", 0.5752, 0.4803, 0.6545], ["Al", 0.5604, 0.0859, 0.2644], ["O", 0.9823, 0.4378, 0.4412], ["N", 0.8435, 0.6558, 0.4792], ["O", 0.1997, 0.1686, 0.3872], ["N", 0.0948, 0.4435, 0.3458], ["Al", 0.9753, 0.4887, 0.3799], ["O", 0.618, 0.7683, 0.8007], ["O", 0.8619, 0.1289, 0.3597], ["O", 0.2662, 0.072, 0.3002], ["Al", 0.6818, 0.3771, 0.7438], ["N", 0.2896, 0.5649, 0.2571], ["Al", 0.6952, 0.0936, 0.3854], ["N", 0.3897, 0.0036, 0.8082], ["Al", 0.0047, 0.2596, 0.3255], ["O", 0.0454, 0.9322, 0.7015], ["Al", 0.7591, 0.5776, 0.8104], ["Al", 0.804, 0.2957, 0.2708], ["N", 0.7457, 0.124, 0.453], ["N", 0.6705, 0.1745, 0.3172], ["Al", 0.4801, 0.4727, 0.599], ["Al", 0.1006, 0.3015, 0.6245], ["Al", 0.1254, 0.2468, 0.516], ["N", 0.0802, 0.6141, 0.532], ["N", 0.328, 0.6903, 0.6716], ["O", 0.0132, 0.1286, 0.4678], ["N", 0.0522, 0.1596, 0.5785], ["Al", 0.706, 0.7006, 0.4519], ["O", 0.008, 0.7088, 0.7493], ["N", 0.3931, 0.0091, 0.7001], ["O", 0.7825, 0.3948, 0.3862], ["O", 0.847, 0.4622, 0.272], ["Al", 0.0441, 0.313, 0.7401], ["Al", 0.959, 0.6221, 0.2947], ["O", 0.106, 0.9868, 0.8017], ["O", 0.7826, 0.1707, 0.6252], ["Al", 0.9553, 0.8394, 0.4908], ["N", 0.1384, 0.3024, 0.9026], ["Al", 0.9637, 0.4577, 0.575], ["O", 0.4922, 0.1886, 0.2446], ["Al", 0.7693, 0.151, 0.5564], ["Al", 0.2294, 0.0197, 0.6899], ["Al", 0.5126, 0.0487, 0.7561], ["O", 0.7191, 0.3781, 0.4781], ["Al", 0.6882, 0.9994, 0.6462], ["N", 0.9142, 0.3164, 0.5296], ["O", 0.8663, 0.252, 0.7255], ["Al", 0.8997, 0.7437, 0.3633], ["O", 0.8763, 0.7246, 0.2914], ["N", 0.9684, 0.8363, 0.5594], ["N", 0.3381, 0.1973, 0.7164], ["Al", 0.5428, 0.5411, 0.7126], ["Al", 0.4328, 0.8823, 0.6785], ["Al", 0.4731, 0.7155, 0.8334], ["Al", 0.3042, 0.8201, 0.824], ["Al", 0.1883, 0.2807, 0.8419], ["Al", 0.9704, 0.5357, 0.7545], ["Al", 0.6176, 0.2664, 0.3622], ["N", 0.7182, 0.868, 0.3021], ["Al", 0.8431, 0.3196, 0.6675], ["O", 0.8937, 0.5019, 0.6903], ["Al", 0.5626, 0.511, 0.3495], ["Al", 0.2974, 0.5984, 0.7334], ["Al", 0.7127, 0.7461, 0.6427], ["Al", 0.0007, 0.0517, 0.79], ["O", 0.6233, 0.715, 0.701], ["Al", 0.9582, 0.0273, 0.6894], ["N", 0.5642, 0.6745, 0.597], ["N", 0.4235, 0.9027, 0.245], ["N", 0.0304, 0.4218, 0.6315], ["Al", 0.2356, 0.1797, 0.5916], ["N", 0.4989, 0.3227, 0.3454], ["Al", 0.6752, 0.8448, 0.7451], ["Al", 0.5642, 0.824, 0.3351], ["Al", 0.7284, 0.7265, 0.2803], ["N", 0.3777, 0.4712, 0.3487], ["N", 0.6141, 0.9651, 0.7143], ["Al", 0.4308, 0.7252, 0.6125], ["Al", 0.584, 0.781, 0.5367], ["N", 0.3011, 0.3511, 0.6231], ["N", 0.2809, 0.9194, 0.552], ["N", 0.1105, 0.5035, 0.735], ["Al", 0.8292, 0.3049, 0.4693], ["Al", 0.4117, 0.8031, 0.4139], ["O", 0.5623, 0.1316, 0.4044], ["O", 0.4266, 0.5578, 0.8584], ["Al", 0.6719, 0.3204, 0.8385], ["N", 0.8187, 0.9361, 0.6419], ["Al", 0.2759, 0.3081, 0.6928], ["Al", 0.7505, 0.4943, 0.649], ["O", 0.3664, 0.4798, 0.7244], ["O", 0.1855, 0.0291, 0.6257], ["O", 0.5562, 0.2433, 0.7813], ["Al", 0.8771, 0.9942, 0.3319], ["N", 0.3399, 0.2737, 0.8305], ["Al", 0.1333, 0.8695, 0.5944], ["O", 0.2582, 0.2026, 0.5258], ["Al", 0.1107, 0.486, 0.274], ["Al", 0.2721, 0.765, 0.524], ["O", 0.8707, 0.7391, 0.8254], ["Al", 0.3596, 0.1569, 0.7892], ["O", 0.656, 0.082, 0.7999], ["Al", 0.3576, 0.3232, 0.3881], ["Al", 0.9067, 0.9799, 0.579], ["N", 0.8073, 0.4803, 0.5827], ["O", 0.0348, 0.1293, 0.3034], ["Al", 0.1249, 0.5959, 0.6642], ["N", 0.1036, 0.7442, 0.6442], ["N", 0.2155, 0.4285, 0.5027], ["O", 0.4392, 0.1676, 0.6097], ["N", 0.6383, 0.4621, 0.8599], ["Al", 0.3843, 0.4841, 0.2771], ["Al", 0.9118, 0.6398, 0.542], ["O", 0.3543, 0.3339, 0.2521], ["O", 0.5941, 0.9091, 0.3914], ["N", 0.8532, 0.9892, 0.7494], ["N", 0.6101, 0.1542, 0.5394], ["N", 0.7159, 0.6239, 0.3891], ["Al", 0.4678, 0.4351, 0.8499], ["Al", 0.4167, 0.2962, 0.496], ["N", 0.7586, 0.9743, 0.5412], ["N", 0.9793, 0.933, 0.367], ["Al", 0.7691, 0.0937, 0.7537], ["Al", 0.5383, 0.0377, 0.8521], ["Al", 0.4602, 0.0379, 0.5803], ["O", 0.1206, 0.6539, 0.2704], ["O", 0.5768, 0.5799, 0.2848], ["N", 0.3801, 0.7459, 0.3412], ["N", 0.425, 0.4038, 0.4465], ["O", 0.6222, 0.1929, 0.8818], ["N", 0.3732, 0.8885, 0.4639], ["Al", 0.4796, 0.1934, 0.6729], ["Al", 0.305, 0.7256, 0.2784], ["Al", 0.548, 0.0916, 0.4702], ["O", 0.6404, 0.5114, 0.756], ["O", 0.7075, 0.1629, 0.2244], ["Al", 0.0657, 0.0433, 0.4246], ["N", 0.4525, 0.8498, 0.8691], ["N", 0.084, 0.2215, 0.689], ["N", 0.9853, 0.6465, 0.3636], ["O", 0.1182, 0.9483, 0.4627], ["O", 0.8411, 0.8821, 0.4578], ["O", 0.3524, 0.7109, 0.7864], ["Al", 0.2834, 0.5566, 0.3638], ["O", 0.3925, 0.7245, 0.5479], ["H", 0.4661, 0.877, 0.2164], ["H", 0.4858, 0.2031, 0.2092], ["H", 0.357, 0.9229, 0.2265], ["H", 0.7194, 0.1704, 0.1886], ["H", 0.0596, 0.3186, 0.9053], ["H", 0.6735, 0.4967, 0.895], ["H", 0.4319, 0.8293, 0.9061], ["H", 0.2076, 0.3568, 0.9289]]}, "structure_after_r2scan": {"lattice_angstrom": [[11.424, 0.0, 0.0], [-5.712, 9.894, 0.0], [0.0, 0.0, 26.774]], "sites_fractional": [["W", 0.1151, 0.6484, 0.0586], ["Se", 0.7835, 0.3164, 0.9957], ["Se", 0.7845, 0.3176, 0.1197], ["W", 0.2827, 0.9827, 0.0584], ["Se", 0.9499, 0.6497, 0.9957], ["Se", 0.9495, 0.6492, 0.1212], ["W", 0.1162, 0.1491, 0.0585], ["Se", 0.7832, 0.8158, 0.9961], ["Se", 0.7832, 0.8157, 0.1211], ["W", 0.2832, 0.4818, 0.0587], ["Se", 0.95, 0.1483, 0.9956], ["Se", 0.9502, 0.1492, 0.1212], ["W", 0.449, 0.8147, 0.0582], ["Se", 0.1163, 0.4829, 0.9966], ["Se", 0.1159, 0.4814, 0.121], ["W", 0.4498, 0.3158, 0.0591], ["Se", 0.1164, 0.9826, 0.9959], ["Se", 0.1165, 0.9826, 0.121], ["W", 0.6161, 0.6496, 0.0587], ["Se", 0.2842, 0.3147, 0.9967], ["Se", 0.2827, 0.3155, 0.1215], ["W", 0.7839, 0.9826, 0.0586], ["Se", 0.4494, 0.6484, 0.9959], ["Se", 0.4493, 0.6489, 0.1211], ["W", 0.6165, 0.1493, 0.0579], ["Se", 0.2819, 0.8154, 0.9961], ["Se", 0.2822, 0.815, 0.1205], ["W", 0.7837, 0.4839, 0.0582], ["Se", 0.4498, 0.1495, 0.9958], ["Se", 0.4501, 0.1488, 0.1205], ["W", 0.95, 0.8156, 0.0586], ["Se", 0.6157, 0.4827, 0.9965], ["Se", 0.6169, 0.4833, 0.1212], ["W", 0.9501, 0.3148, 0.0581], ["Se", 0.6171, 0.9826, 0.9959], ["Se", 0.6154, 0.981, 0.1201], ["O", 0.1476, 0.7544, 0.8396], ["O", 0.9753, 0.3125, 0.2675], ["Al", 0.3897, 0.5313, 0.4706], ["O", 0.5383, 0.3928, 0.5495], ["Al", 0.4053, 0.236, 0.2864], ["N", 0.5652, 0.6857, 0.4808], ["N", 0.5236, 0.9251, 0.6185], ["Al", 0.1436, 0.064, 0.3309], ["Al", 0.0908, 0.4657, 0.498], ["O", 0.8285, 0.6783, 0.661], ["O", 0.3295, 0.62, 0.4276], ["O", 0.4281, 0.1464, 0.4782], ["Al", 0.2903, 0.9812, 0.4876], ["N", 0.6683, 0.3049, 0.6791], ["N", 0.0628, 0.2275, 0.7981], ["Al", 0.6712, 0.3469, 0.5444], ["Al", 0.7859, 0.5165, 0.4313], ["N", 0.8262, 0.4438, 0.7972], ["Al", 0.0449, 0.8067, 0.8115], ["Al", 0.9919, 0.7512, 0.6907], ["Al", 0.8365, 0.0301, 0.4778], ["O", 0.5838, 0.482, 0.656], ["Al", 0.5653, 0.0866, 0.2639], ["O", 0.9917, 0.438, 0.4428], ["N", 0.8522, 0.6556, 0.4791], ["O", 0.2097, 0.1666, 0.3872], ["N", 0.1026, 0.4414, 0.3465], ["Al", 0.9852, 0.4877, 0.3813], ["O", 0.6236, 0.7638, 0.8015], ["O", 0.8689, 0.1278, 0.3606], ["O", 0.2749, 0.071, 0.2988], ["Al", 0.7041, 0.3813, 0.7425], ["N", 0.2967, 0.5653, 0.2585], ["Al", 0.7023, 0.0923, 0.3865], ["N", 0.3995, 0.0077, 0.8102], ["Al", 0.0123, 0.2582, 0.3265], ["O", 0.051, 0.9302, 0.7054], ["Al", 0.769, 0.5747, 0.8121], ["Al", 0.8102, 0.2918, 0.2707], ["N", 0.7532, 0.1237, 0.4542], ["N", 0.6757, 0.1707, 0.317], ["Al", 0.4885, 0.4746, 0.6006], ["Al", 0.1094, 0.2989, 0.6255], ["Al", 0.1378, 0.2437, 0.5185], ["N", 0.0882, 0.6127, 0.5335], ["N", 0.3382, 0.691, 0.6735], ["O", 0.0235, 0.1283, 0.4691], ["N", 0.0621, 0.1588, 0.5799], ["Al", 0.714, 0.7001, 0.4524], ["O", 0.0165, 0.7087, 0.7527], ["N", 0.3997, 0.0095, 0.7017], ["O", 0.7905, 0.3912, 0.3873], ["O", 0.8505, 0.4577, 0.2723], ["Al", 0.0502, 0.312, 0.7412], ["Al", 0.963, 0.6172, 0.2955], ["O", 0.1093, 0.9845, 0.8065], ["O", 0.7912, 0.1695, 0.6263], ["Al", 0.963, 0.8393, 0.4916], ["N", 0.1568, 0.3409, 0.9], ["Al", 0.9714, 0.4578, 0.5768], ["O", 0.507, 0.1985, 0.2442], ["Al", 0.7758, 0.1507, 0.5579], ["Al", 0.2344, 0.0171, 0.6931], ["Al", 0.5221, 0.0551, 0.7578], ["O", 0.7274, 0.3786, 0.4788], ["Al", 0.6958, 0.9991, 0.6478], ["N", 0.9195, 0.3167, 0.5311], ["O", 0.8725, 0.25, 0.7265], ["Al", 0.9082, 0.7424, 0.3642], ["O", 0.8838, 0.7229, 0.2918], ["N", 0.9754, 0.8328, 0.5602], ["N", 0.3439, 0.1966, 0.7184], ["Al", 0.554, 0.542, 0.715], ["Al", 0.4422, 0.8843, 0.6812], ["Al", 0.4818, 0.7157, 0.8359], ["Al", 0.3138, 0.8235, 0.8259], ["Al", 0.1983, 0.2897, 0.8418], ["Al", 0.9813, 0.5366, 0.7576], ["Al", 0.6252, 0.2644, 0.3624], ["N", 0.7262, 0.8674, 0.3035], ["Al", 0.8478, 0.3171, 0.6685], ["O", 0.8868, 0.4946, 0.6966], ["Al", 0.5704, 0.51, 0.3496], ["Al", 0.307, 0.5989, 0.7356], ["Al", 0.7219, 0.7464, 0.6441], ["Al", 0.007, 0.0499, 0.7918], ["O", 0.6321, 0.7153, 0.7022], ["Al", 0.9663, 0.0269, 0.6911], ["N", 0.5737, 0.6765, 0.5982], ["N", 0.4119, 0.9086, 0.2492], ["N", 0.0365, 0.4215, 0.6338], ["Al", 0.2621, 0.1791, 0.5949], ["N", 0.5065, 0.3216, 0.3456], ["Al", 0.6819, 0.844, 0.7466], ["Al", 0.5705, 0.8232, 0.3357], ["Al", 0.7358, 0.7249, 0.2821], ["N", 0.3868, 0.4713, 0.3495], ["N", 0.6218, 0.9651, 0.716], ["Al", 0.4415, 0.7291, 0.6141], ["Al", 0.5926, 0.7802, 0.5374], ["N", 0.3107, 0.3512, 0.625], ["N", 0.2868, 0.9189, 0.5537], ["N", 0.1192, 0.5038, 0.7362], ["Al", 0.837, 0.3051, 0.4699], ["Al", 0.4188, 0.8018, 0.4153], ["O", 0.57, 0.1309, 0.4051], ["O", 0.4389, 0.5612, 0.8633], ["Al", 0.6817, 0.3187, 0.8389], ["N", 0.8269, 0.9366, 0.6433], ["Al", 0.2837, 0.3092, 0.6947], ["Al", 0.7562, 0.494, 0.6499], ["O", 0.3766, 0.4808, 0.7267], ["O", 0.185, 0.0231, 0.629], ["O", 0.5698, 0.2452, 0.78], ["Al", 0.8855, 0.9934, 0.3333], ["N", 0.3484, 0.2782, 0.8318], ["Al", 0.138, 0.8665, 0.5966], ["O", 0.27, 0.2002, 0.5284], ["Al", 0.1176, 0.4843, 0.2749], ["Al", 0.2803, 0.7648, 0.5253], ["O", 0.8781, 0.7344, 0.83], ["Al", 0.3723, 0.1629, 0.7906], ["O", 0.6653, 0.083, 0.8019], ["Al", 0.3666, 0.3227, 0.389], ["Al", 0.9162, 0.9822, 0.5805], ["N", 0.8162, 0.4823, 0.5838], ["O", 0.0428, 0.128, 0.3044], ["Al", 0.139, 0.5978, 0.6654], ["N", 0.1103, 0.7419, 0.6472], ["N", 0.2234, 0.4259, 0.505], ["O", 0.4302, 0.1665, 0.6107], ["N", 0.6464, 0.4592, 0.861], ["Al", 0.3913, 0.4836, 0.2778], ["Al", 0.9204, 0.6399, 0.5425], ["O", 0.3589, 0.3329, 0.2526], ["O", 0.6013, 0.9081, 0.392], ["N", 0.8601, 0.9884, 0.751], ["N", 0.616, 0.1551, 0.5416], ["N", 0.7236, 0.6228, 0.3894], ["Al", 0.4782, 0.4376, 0.8529], ["Al", 0.4259, 0.2952, 0.4972], ["N", 0.7663, 0.9743, 0.5422], ["N", 0.9892, 0.9319, 0.3676], ["Al", 0.7763, 0.0926, 0.7556], ["Al", 0.5473, 0.0386, 0.8537], ["Al", 0.4644, 0.0382, 0.5819], ["O", 0.1242, 0.6493, 0.2715], ["O", 0.5844, 0.5786, 0.2848], ["N", 0.3859, 0.7451, 0.3426], ["N", 0.4317, 0.4018, 0.4477], ["O", 0.63, 0.1933, 0.8834], ["N", 0.3815, 0.8878, 0.4657], ["Al", 0.4829, 0.1933, 0.6743], ["Al", 0.3094, 0.7247, 0.2798], ["Al", 0.5567, 0.0916, 0.4714], ["O", 0.6563, 0.513, 0.7562], ["O", 0.7135, 0.1582, 0.2242], ["Al", 0.0752, 0.0433, 0.4252], ["N", 0.4627, 0.8514, 0.871], ["N", 0.0921, 0.222, 0.6906], ["N", 0.9912, 0.6431, 0.3642], ["O", 0.1262, 0.9475, 0.4636], ["O", 0.8492, 0.8822, 0.4584], ["O", 0.3601, 0.7105, 0.7887], ["Al", 0.291, 0.5554, 0.3648], ["O", 0.4017, 0.7266, 0.5498], ["H", 0.421, 0.892, 0.212], ["H", 0.4914, 0.2073, 0.2092], ["H", 0.3392, 0.9369, 0.2495], ["H", 0.7226, 0.1617, 0.1884], ["H", 0.0746, 0.3527, 0.8969], ["H", 0.6846, 0.4945, 0.8956], ["H", 0.4421, 0.8308, 0.9079], ["H", 0.2316, 0.4261, 0.9155]]}, "definitions": "The barrier for holes is the channel's valence edge less the insulator's, and that for electrons is the insulator's conduction edge less the channel's. By our own rule, the glass's valence edge passes over one filled level for every 20 anions, which in oxides usually puts it 0.2 to 0.7 eV under the highest, and with nitrogen can put it further. Its conduction edge passes over up to as many empty levels that are spread over fewer than ten atoms.", "run_times": ["r²SCAN and HSE06 on the channel in our DFT code, 2 runs (3 to 12 atoms): 24 to 45 s each on 16 vCPUs (AMD EPYC, Intel Xeon).", "melt, quench and vibrations of the glass with PET-MAD, 6 runs (132 atoms): 2,852 to 2,933 s each on 4 vCPUs (AMD EPYC).", "r²SCAN relaxation of the glass in our DFT code, 6 runs (132 atoms): 133 to 817 s each on 16 vCPUs (AMD EPYC, Intel Xeon).", "levels of the glass in our DFT code, once with HSE06 and twice with dielectric-dependent PBE0, 6 runs (132 atoms): 118 to 254 s each on 16 vCPUs (AMD EPYC, Intel Xeon).", "melt and quench of the film with PET-MAD, 16 runs (174 atoms): 2,752 to 4,100 s each on 4 vCPUs (AMD EPYC).", "relaxation of the sheet on the film with PET-MAD and D3, 16 runs (210 atoms): 309 to 1,472 s each on 4 vCPUs (AMD EPYC, Intel Xeon).", "r²SCAN+rVV10 relaxation of the stack in our DFT code, 16 runs (210 atoms): 64 to 132 s each on 16 vCPUs (AMD EPYC, Intel Xeon)."]}